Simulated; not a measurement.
{"formula": "PdCu5", "space_group": "Cmmm", "property": "relaxed structure and formation energy", "method": {"name": "r²SCAN", "program": "dft", "known_error": "On alloys and other crystals with few anions or none in our tests, it missed measured formation enthalpies by 0.05 eV per atom and volumes by 1.5% on average. Its competing phases and elements may have used any of our builds. Put on one zero, their energies agreed within 0.13 meV per atom in nine of ten, but about one magnetic run in fifty ended in another state."}, "notes": ["A learned potential took the relaxation's first steps, and DFT finished it. No distortion of lower symmetry was looked for, except any that an order of spins or orbitals brings, so the crystal may be unstable against one.", "The hull is built from a list of measured and predicted phases of these elements, in the same method. Most of those were relaxed by a learned potential and then loosely by DFT, which in a few left the potential's cell as it was.", "In our tests the cohesive energies of 22 transition metals missed by 0.4 eV per atom on average, and a compound carries its elements' errors in proportion.", "The states at the Fermi level are averaged over about 0.1 eV.", "A label such as Cu1 counts that element's sites, in the structure's order.", "The formation energy is relative to fcc Pd (ferromagnetic in r²SCAN, unlike the real metal; the moments lower that metal by about 10 meV per Pd atom) and fcc Cu.", "Our list of phases has no other structure of this formula, so none was compared."], "structure": {"cell": {"a": 3.68, "b": 10.827, "c": 3.636}, "sites": [["Pd", "2a", 0, 0, 0], ["Cu", "2c", 0.5, 0, 0.5], ["Cu", "4i", 0, 0.3295, 0], ["Cu", "4j", 0, 0.1704, 0.5]], "relaxed_in": "r²SCAN", "before_relaxation": {"source": "a calculated one from the Alexandria database", "space_group": "Cmmm", "cell": {"a": 3.723, "b": 10.994, "c": 3.682}, "sites": [["Pd", "2a", 0, 0, 0], ["Cu", "2c", 0.5, 0, 0.5], ["Cu", "4i", 0, 0.3298, 0], ["Cu", "4j", 0, 0.1699, 0.5]]}}, "values": {"formation_energy_eV_per_atom": -0.065, "energy_above_hull_meV_per_atom": 2, "cohesive_energy_eV_per_atom": 3.99, "band_gap_eV": 0.0, "states_at_fermi_level_per_eV_per_atom": 0.29, "unenhanced_sommerfeld_coefficient_mJ_per_K2_per_mol_of_atoms": 0.68, "density_g_per_cm3": 9.72, "volume_Å3_per_atom": 12.07, "magnetic_order": "none", "dimensions_of_bonding": 3, "is_polar": false, "nearest_neighbours_Å": {"Cu–Cu": 2.5, "Pd–Cu": 2.59}, "neighbours": {"Pd": "12 Cu (8 at 2.59 and 4 at 2.61 Å) [cuboctahedron]", "Cu1": "4 Pd at 2.59 Å and 8 Cu (4 at 2.59 and 4 at 2.61 Å) [cuboctahedron]", "Cu2": "10 Cu (2 at 2.50, 2 at 2.52 and 6 at 2.59 Å) and 2 Pd at 2.61 Å [cuboctahedron]", "Cu3": "10 Cu at 2.50 to 2.61 Å and 2 Pd at 2.59 Å [cuboctahedron]"}, "shortest_distances_of_other_pairs_Å": {"Pd–Pd": 3.64}, "lowest_mixture_of_other_formulas": [{"formula": "PdCu3", "space_group": "P4/mmm", "share_of_atoms": 0.667, "formation_energy_eV_per_atom": -0.102, "structure_is_from": "the Materials Project"}, {"formula": "Cu", "share_of_atoms": 0.333}], "energy_above_that_mixture_meV_per_atom": 2}, "notes_on_the_results": {"notes": ["The relaxed crystal is itself among the listed phases, one from Alexandria.", "No lower state came from starting with parallel or opposed spins."]}, "run_times": {"relaxation_and_ground_state": ["The learned potential PET-MAD, first guess at the structure, which DFT may not use (6 atoms): 10 s on 4 vCPUs (AMD EPYC).", "r²SCAN single point, 13 runs: from 5 s (6 atoms, 480 k-points, light settings) to 35 s (12 atoms, 288 k-points, spin-polarised, light settings) on 4 vCPUs, summing to 3.6 min.", "r²SCAN relaxation (6 atoms, 540 k-points, 6 steps): 19 s on 4 vCPUs (Intel Xeon 6975P-C).", "r²SCAN single point with band energies (6 atoms, 648 k-points, bands at 485 k-points): 32 s on 4 vCPUs (Intel Xeon).", "Together these used 18 vCPU-minutes."]}}